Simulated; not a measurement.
{"formula": "Cs2KPa3S8", "space_group": "Cm", "property": "band gap", "method": {"name": "HSE06, without phonons or spin–orbit coupling", "program": "dft", "known_error": "We have no test on such magnets, and in our tests on four magnetic dioxides of actinides HSE06 missed the measured gap by 0.3 eV on average."}, "notes": ["HSE06 with spin–orbit coupling isn't set up here for magnets.", "Spin–orbit coupling, which is left out, splits a partly filled f shell, and may change this gap markedly.", "Coordinates of k are in the reciprocal axes of the conventional cell.", "The remaining notes are on the crystal's structure and ground state.", "Few compounds of Pa have been made, so a missing competing phase is likelier than usual.", "A partly filled 5f shell has several states in r²SCAN, and a calculation can end in one that is up to 0.1 eV per atom above the lowest, with another gap and another ranking of the magnetic orders. An order of the 5f electrons can distort a crystal far more here than it really does: in our tests it strained a cubic one by 3.5%.", "r²SCAN+rVV10 can give a metal moments that are too large, or that the real one lacks, and can choose the wrong order."], "caution": "The crystal's structure or ground state is in some doubt; see the notes after the results.", "structure": {"cell": {"a": 14.473, "b": 8.113, "c": 9.32, "beta": 119.09}, "sites": [["Cs", "2a", 0, 0, 0], ["Cs", "2a", 0.3655, 0, 0.0835], ["K", "2a", 0.6233, 0, 0.8741], ["Pa", "2a", 0.9992, 0, 0.4982], ["Pa", "4b", 0.2497, 0.2507, 0.4982], ["S", "2a", 0.2191, 0, 0.6724], ["S", "2a", 0.2563, 0, 0.3202], ["S", "2a", 0.7435, 0, 0.6811], ["S", "2a", 0.777, 0, 0.3139], ["S", "4b", 0.0408, 0.2332, 0.3327], ["S", "4b", 0.4604, 0.2656, 0.6693]], "relaxed_in": "r²SCAN+rVV10", "starting_structure": "a calculated one from the Alexandria database"}, "values": {"band_gap_eV": 0.78, "gap_type": "direct", "valence_top_at": "zone-boundary point k = (0.5, 0.5, 0)", "conduction_bottom_at": "zone-boundary point k = (0.5, 0.5, 0)", "least_direct_gap_eV": 0.78, "band_gap_with_spin_orbit_eV": null, "sizes_of_the_largest_moments_within_atomic_spheres_μB": {"Pa": 0.91}}, "ground_state": {"method": "r²SCAN+rVV10", "program": "dft", "energy_above_hull_meV_per_atom": 115, "band_gap_eV": 0.0, "band_gap_with_spin_orbit_eV": 0.0, "magnetic_order": "ferromagnetic", "kind_of_order_is_decided_in_this_method": false}, "notes_on_the_results": {"notes": ["Both edges belong to the majority spin.", "The structure was relaxed as a metal's, since r²SCAN+rVV10 leaves it no gap.", "The remaining notes are on the crystal's structure and ground state.", "The crystal's relaxation began in space group R3m with 14 atoms in the primitive cell, and didn't keep that symmetry.", "The ground state's moments on protactinium are the spins alone, without the orbital moments that spin–orbit coupling brings. The real moments on protactinium, and their order, may be quite different, or they may vanish.", "The magnetic order is undecided, since an order that lay near or below parallel spins in rougher runs has no final run on this structure.", "The ground state's Fermi level lies about 0.3 eV above a gap of about 1.5 eV, with 2 electrons between them for every 14 atoms. r²SCAN puts the filled 5f levels of protactinium too high and the empty ones too low, which can close a gap, and then makes its magnetic order unreliable."]}, "run_times": {"this_property": ["HSE06 single point with band energies, 3 runs (14 atoms, 3×3×3 k-mesh, spin-polarised): from 25 min to 43 min (both of those: bands at 10 k-points) on 32 vCPUs (Intel Xeon), summing to 1.8 h.", "PBEsol+U single point, 2 runs (14 atoms, 8 k-points, spin-polarised): 44 s to 3.7 min each on 4 vCPUs (Intel Xeon).", "PBEsol+U search for the lowest filling of the orbitals (14 atoms, 8 k-points, spin-polarised, light settings): 6.7 min on 4 vCPUs (Intel Xeon).", "Together these used 59 vCPU-hours."]}}